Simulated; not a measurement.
{"material": "amorphous Zn₆₇Ga₃₃ oxide", "nominal_atomic_percent": {"Ga": 15.24, "O": 53.81, "Zn": 30.95}, "how_its_cells_were_made": "The learned potential PET-MAD-S 1.6 cooled 6 melts of about 102 atoms (starting temperature 3000 to 3300 K) at 67 to 73 K/ps, with its pressure corrected to DFT's, to 45% of their starting temperature, and then to 300 K in a few ps. VASP, in r²SCAN+rVV10 without spin, then relaxed each glass's atoms and volume at 0 K. Springs kept the hot anions from pairing. So fast a quench leaves more disorder than a real glass has, and the composition may really crystallise or unmix.", "cell": "Number 3 of 6. One cell's values scatter about the glass's.", "atoms_in_the_cell": {"Ga": 16, "O": 56, "Zn": 32}, "structure": {"method": "A learned potential's quench, last relaxed in r²SCAN+rVV10 by our DFT code.", "cubic_cell_side_angstrom": 10.814, "positions_angstrom": {"Ga": [[4.9, 1.19, 0.17], [2.98, 8.14, 8.12], [1.07, 2.45, 6.79], [1.72, 7.19, 0.29], [10.42, 9.68, 4.75], [2.01, 8.97, 3.15], [7.01, 2.69, 3.04], [1.8, 5.25, 8.37], [4.59, 5.72, 9.42], [5.98, 9.56, 7.11], [9.43, 3.87, 7.79], [9.81, 1.97, 4.29], [1.11, 7.32, 5.7], [6.34, 4.05, 7.09], [0.47, 1.88, 9.64], [5.19, 8.97, 10.22]], "O": [[6.23, 4.36, 2.79], [6.39, 5.21, 5.67], [7.79, 2.37, 1.42], [7.23, 8.24, 6.36], [10.36, 2.01, 7.89], [6.04, 1.53, 4.06], [9.26, 5.11, 6.41], [10.77, 7.45, 0.9], [9.22, 4.69, 9.4], [2.66, 1.67, 6.86], [7.76, 3.02, 7.66], [5.89, 0.38, 1.45], [3.54, 4.73, 8.28], [10.38, 8.3, 6.0], [4.57, 8.13, 6.93], [1.83, 8.47, 9.79], [4.04, 5.27, 0.26], [0.41, 2.79, 5.11], [10.12, 2.49, 0.08], [10.53, 1.63, 2.63], [9.59, 5.06, 1.51], [0.59, 6.07, 4.31], [5.3, 2.09, 9.45], [4.71, 10.49, 5.88], [9.4, 0.39, 5.21], [7.61, 9.66, 3.6], [6.12, 5.52, 8.33], [1.83, 6.81, 7.35], [7.16, 0.27, 6.84], [3.25, 1.49, 3.76], [3.87, 9.49, 3.13], [5.98, 8.29, 0.9], [8.34, 6.49, 3.56], [4.04, 10.43, 10.36], [2.03, 2.81, 9.53], [8.42, 3.13, 4.21], [10.7, 8.67, 3.24], [1.48, 10.18, 1.77], [4.23, 7.55, 9.44], [5.13, 2.73, 6.86], [8.8, 7.43, 9.23], [0.71, 4.21, 7.34], [2.45, 7.92, 4.66], [1.32, 10.44, 4.61], [2.05, 9.55, 7.43], [1.3, 5.63, 10.11], [6.98, 5.09, 0.25], [6.43, 9.53, 8.97], [2.6, 7.35, 1.92], [8.79, 10.04, 0.68], [4.13, 2.61, 1.13], [5.42, 7.31, 3.93], [9.48, 9.82, 8.21], [0.64, 0.14, 10.01], [3.45, 4.67, 4.07], [1.72, 4.12, 1.96]], "Zn": [[2.21, 5.77, 3.13], [4.61, 7.9, 2.2], [5.94, 6.78, 6.74], [7.1, 9.73, 1.76], [4.27, 8.63, 4.96], [0.07, 4.68, 5.43], [1.51, 0.91, 3.1], [10.17, 6.74, 2.78], [8.18, 5.02, 4.84], [2.56, 3.95, 0.2], [10.1, 6.07, 10.49], [2.66, 10.66, 6.05], [7.68, 5.57, 1.99], [9.2, 1.07, 1.1], [10.48, 9.36, 1.35], [3.27, 3.19, 2.87], [7.63, 5.98, 9.47], [10.76, 3.51, 1.72], [8.33, 9.3, 9.72], [4.69, 0.39, 2.95], [7.27, 7.93, 4.31], [5.41, 4.12, 0.97], [0.53, 9.62, 8.6], [5.15, 5.39, 4.13], [3.68, 2.67, 8.35], [2.23, 10.22, 10.79], [7.2, 0.19, 4.87], [9.08, 0.58, 7.23], [4.44, 1.73, 5.38], [8.47, 3.69, 0.15], [8.97, 8.05, 7.34], [6.37, 1.53, 8.02]]}}, "density": {"method": "The volume that VASP's r²SCAN+rVV10 gave after the learned potential's quench.", "known_error": "It was 4% from the measured density (root mean square) in 45 oxide glasses and dense films.", "g_per_cm3": 5.39}, "thermal_conductivity": {"method": "Calculated by the harmonic theory of Allen and Feldman, in r²SCAN+rVV10 without spin, by our plane-wave PAW DFT code. That relaxed the cell's atoms again at its volume, to 0.003 eV/Å, and found its force constants by perturbation theory, at 500 eV and Γ. They were interpolated to 4×4×4 wavevectors, with the long-ranged forces of the Born charges. A mode's diffusivity sums its couplings to the others by the heat flux, and we gave that sum's delta function a Gaussian's standard deviation of 0.95 meV, which is four spacings of the lower half of the modes. The modes have Bose–Einstein statistics, and the structure is frozen at every temperature. Anharmonicity, the long free paths of sound waves, any electrons' heat and a film's interfaces are left out.", "known_error": "It usually reads low, and it failed its check on films. For about 55 bulk oxide glasses at room temperature, it gave a median 0.8 of the measured value, and 0.65 to 1.1 for eight in ten. About a quarter of those were measured as diffusivities, which we multiplied by our own heat capacities. For 19 oxide and nitride films the median was 0.8 too, but that range was 0.5 to 1.6, and it predicted the changes between one laboratory's films no better than assuming none. In–Zn and In–Ga–Zn oxides read 0.45 to 0.75, and no oxide of Hf or Zr could be checked. Other temperatures are nearly unchecked, and the cold values can be much lower still, as Si₃N₄'s was at 100 K.", "at_300_k_w_per_m_k": 0.785, "along_x_y_and_z_at_300_k_w_per_m_k": [0.79, 0.754, 0.81], "by_temperature_w_per_m_k": {"100 K": 0.469, "150 K": 0.601, "200 K": 0.687, "250 K": 0.745, "300 K": 0.785, "400 K": 0.833, "500 K": 0.858, "600 K": 0.873}}, "dielectric_response": {"method": "Perturbation theory in r²SCAN+rVV10 by our DFT code, on a shifted 2×2×2 mesh, with the ions' part from the harmonic modes at Γ. One soft mode can dominate that part in a cell.", "known_error": "These weren't themselves checked against measurements. In 356 oxide cells both constants were a median 2% above those of a method in VASP, whose static constant erred by about 25% against measured oxides. That one was 1.6 to 1.8 times too high for five of nine films with much La or Zr, and only 0.4 to 0.6 of the four highest measured constants, those of Nb₂O₅, SrTa₂O₆, LaLuO₃ and a bismuth borate.", "electronic_dielectric_constant": 3.94, "static_dielectric_constant": 11.6, "mean_born_charges_e": {"Ga": 2.85, "O": -2.01, "Zn": 2.09}}, "run_times": ["r²SCAN+rVV10 relaxation, perturbation theory with a field and Allen–Feldman sums in our DFT code (104 atoms): 849 s on 16 vCPUs (AMD EPYC)."]}